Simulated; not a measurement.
{"formula": "Ba3Pb2ThO9", "space_group": "P-3m1", "property": "band gap", "method": {"name": "HSE06, without phonons or spin–orbit coupling, but for the values that name the coupling", "program": "dft", "known_error": "In our tests on 150 semiconductors to which it gave 1 to 4 eV, HSE06 missed the measured gap by 0.3 eV on average, and was up to about 1 eV too narrow in ionic ones."}, "notes": ["The change that spin–orbit coupling makes to the gap is from HSE06 made self-consistent with it.", "In our tests on 16 gaps under 4 eV, HSE06 with the coupling was 0.2 eV narrower than measured on average, and it can be 1 eV narrower in an ionic crystal."], "structure": {"cell": {"a": 6.166, "c": 7.681}, "sites": [["Ba", "1a", 0, 0, 0], ["Ba", "2d", "1/3", "2/3", 0.3013], ["Pb", "2d", "1/3", "2/3", 0.8339], ["Th", "1b", 0, 0, 0.5], ["O", "3e", 0.5, 0, 0], ["O", "6i", 0.1678, 0.8322, 0.6791]], "relaxed_in": "r²SCAN", "starting_structure": "a calculated one from the Alexandria database"}, "values": {"band_gap_eV": 1.95, "gap_type": "indirect", "valence_top_at": "K", "conduction_bottom_at": "Γ", "least_direct_gap_eV": 2.1, "least_direct_gap_at": "Γ", "band_gap_with_spin_orbit_eV": 1.86, "gap_type_with_spin_orbit": "indirect, but nearly direct", "least_direct_gap_with_spin_orbit_eV": 1.88}, "ground_state": {"method": "r²SCAN", "program": "dft", "energy_above_hull_meV_per_atom": 36, "band_gap_eV": 1.26, "band_gap_with_spin_orbit_eV": 1.18, "magnetic_order": "none"}, "run_times": {"this_property": ["HSE06 single point, 2 runs (15 atoms): 19 s (18 k-points) and 31 s (72 k-points) on 16 vCPUs (Intel Xeon).", "HSE06+SOC single point (15 atoms, 18 k-points): 1.7 min on 16 vCPUs (Intel Xeon).", "Together these used 40 vCPU-minutes."]}}